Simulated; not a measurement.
{"formula": "Y2O3", "space_group": "Ia-3", "property": "a dopant's or impurity's charge states, levels and formation energy", "of": {"defect": "Mg on Y's site", "site": ["Y", "24d", 0.2826, 0, 0.25]}, "series": ["Guests on Y's site in Y2O3 (Ia-3)", "Mg on Y's site in different crystals"], "results": {"r²SCAN": {"method": {"name": "r²SCAN supercell at one k-point, searched from several starting structures in PBEsol, corrected for its size, and set against HSE06's band edges, with the energies of the states that are stable or nearly so from a larger supercell of 160 atoms", "program": "VASP 6.6.1 for the supercells and the alignment of the band edges, and our DFT code for the host's permittivities, gap in HSE06 and competing phases, with our own scripts for the search, the relaxations and the size correction", "known_error": "As it's run here, 23 levels of single acceptors were 0.20 eV from measured ones on average, or 48% of their mean depth, and mostly too deep. It gave no value for 1 more, which may be the harder ones. The tests of the method as it's run here weren't blind: the calculation, and our rules for which values count, were refined after results on those cases had been seen, though nothing was fitted to them. With earlier builds and no larger supercell, a blind test missed our pass mark on 15 acceptors, whose depths were 0.20 eV from measured ones on average (75% of the mean depth), and mostly too large. Localised holes have come out as much as 0.8 eV too deep, which for Zn in Ga₂O₃ was 108% of the measured depth. Formation energies were checked only for 8 interstitial 3d metals in Si, and were 0.43 eV (16%) from measured ones on average, and mostly too low.", "formation_energies": "They are VASP's, all raised by 0.03 eV, which is our DFT code's difference from it on single points at a charge of −1, each with its own elements. That is because VASP's PAW files here are lighter."}, "values": {"host_band_gap_in_HSE06_eV": 5.65, "stable_charges": [1, 0, -1], "further_charges_may_be_stable": true, "transition_levels": [{"charges": "+1/0", "above_valence_band_eV": null, "below_conduction_band_eV": null}, {"charges": "0/-1", "rests_on": "the carrier's orbital in the distorted cell without it, which avoids self-interaction", "above_valence_band_eV": 1.34, "below_conduction_band_eV": 4.32, "kind": "hole localised at the defect"}], "formation_energy_with_fermi_level_at_valence_band_top_eV": {"+1": 1.51, "0": 2.33, "-1": 3.67}, "formation_energy_with_fermi_level_in_mid_gap_eV": 0.84, "growth_for_these_energies": {"favours_the_defect": "most", "chemical_potentials_from_elements_at_0_K_eV": {"Mg": -4.85, "Y": -8.04}, "in_equilibrium_with": ["O₂ gas at 1000 K and 1 bar", "solid MgO from the Materials Project"]}, "unpaired_electrons": {"+1": 0, "0": 1, "-1": 0}, "capture_of_a_carrier": {"charge_before": 0, "captures": "electron", "zero_phonon_line_eV": 4.32, "relaxation_energy_eV": 1.11, "mean_phonon_energy_meV": 49, "huang_rhys_factor": 22.5, "classical_barrier_to_nonradiative_capture_eV": 2.33, "emission_peak_if_radiative_eV": 3.21, "emission_width_at_300_K_eV": 0.64}}, "bader_charges": {"method": "Bader's partition of r²SCAN's density in our DFT code, on VASP's structures and spins, in units of e. They are usually much smaller than formal charges.", "by_the_cell's_charge": {"+1": {"guest": 1.76, "atom_that_it_replaces": 2.21, "nearest_neighbours": [{"element": "O", "count": 6, "mean_charge": -1.29, "in_the_perfect_crystal": -1.47}]}, "−1": {"guest": 1.77, "atom_that_it_replaces": 2.21, "nearest_neighbours": [{"element": "O", "count": 6, "mean_charge": -1.51, "in_the_perfect_crystal": -1.47}]}}}, "second_code": {"method": "Our DFT code repeated the stable states in r²SCAN as single points on VASP's structures and spins, with its own PAW files and its own energies of the elements. It then searched each for a lower electronic state, with the spin free and the atoms held. The structures, the band edges, any change in a larger supercell and any hydrogen-like estimate are taken from the first calculation, so those aren't checked. For a localised carrier only the closed shell at its structure was repeated, since its energy is taken from that.", "levels_above_valence_band": {"(0/−1)": {"VASP_eV": 1.34, "dft_eV": 1.32, "difference_as_percent_of_the_gap": -0.3}}, "formation_energy_from_the_elements_in_mid_gap": {"VASP_eV": 4.0, "dft_eV": 4.03, "difference_as_percent": 0.8}, "search_by_charge": {"+1": "It found no state more than 0.05 eV lower.", "−1": "It found no state more than 0.05 eV lower."}}}, "HSE06": {"method": {"name": "HSE06 supercell at one k-point, with the atoms relaxed from where r²SCAN left them after a search in PBEsol, and also from where the other hybrid did, and corrected for its size, with r²SCAN's changes of energy in a larger supercell of 160 atoms", "program": "Our DFT code, after the semilocal runs in VASP 6.6.1, with our own scripts for the search, the relaxations and the size correction", "known_error": "As it's run here, 22 levels of single acceptors were 0.12 eV from measured ones on average, or 29% of their mean depth. It gave no value for 2 more, which may be the harder ones. The tests of the method as it's run here weren't blind: the calculation, and our rules for which values count, were refined after results on those cases had been seen, though nothing was fitted to them. It usually binds a localised hole less deeply than the study in r²SCAN does."}, "values": {"host_band_gap_eV": 5.65, "stable_charges": [3, 2, 1, -1], "transition_levels": [{"charges": "+3/+2", "above_valence_band_eV": 0.06, "below_conduction_band_eV": 5.59}, {"charges": "+2/+1", "above_valence_band_eV": 0.68, "below_conduction_band_eV": 4.97}, {"charges": "+1/-1", "above_valence_band_eV": 1.19, "below_conduction_band_eV": 4.46}], "further_charges_may_be_stable": true}}, "DD-RSH-CAM": {"method": {"name": "DD-RSH-CAM supercell at one k-point, with the atoms relaxed from where r²SCAN left them after a search in PBEsol, and also from where the other hybrid did, and corrected for its size, with r²SCAN's changes of energy in a larger supercell of 160 atoms", "program": "Our DFT code, after the semilocal runs in VASP 6.6.1, with our own scripts for the search, the relaxations and the size correction", "known_error": "As it's run here, 20 levels of single acceptors were 0.53 eV from measured ones on average, or 122% of their mean depth, and mostly too deep. We count that as a miss. It gave no value for 4 more, which may be the harder ones. The tests of the method as it's run here weren't blind: the calculation, and our rules for which values count, were refined after results on those cases had been seen, though nothing was fitted to them. Localised holes have come out over 1 eV too deep, which for Li in MgO is over 150% of the measured depth."}, "values": {"host_band_gap_eV": 7.08, "stable_charges": [3, 2, 1, 0, -1], "transition_levels": [{"charges": "+3/+2", "above_valence_band_eV": 1.38, "below_conduction_band_eV": 5.7}, {"charges": "+2/+1", "above_valence_band_eV": 1.91, "below_conduction_band_eV": 5.17}, {"charges": "+1/0", "above_valence_band_eV": 2.27, "below_conduction_band_eV": 4.81}, {"charges": "0/-1", "above_valence_band_eV": 2.29, "below_conduction_band_eV": 4.79}], "capture_of_a_carrier": {"charge_before": 0, "captures": "electron", "zero_phonon_line_eV": 4.79, "relaxation_energy_eV": 1.48, "mean_phonon_energy_meV": 49, "huang_rhys_factor": 30.4, "classical_barrier_to_nonradiative_capture_eV": 1.85, "emission_peak_if_radiative_eV": 3.31, "emission_width_at_300_K_eV": 0.74}, "further_charges_may_be_stable": true}}}, "agreement": "The functionals r²SCAN, HSE06 and DD-RSH-CAM agree that this defect can turn positive (a donor level) or negative (an acceptor level), but not on its charges: in r²SCAN it is stable at a charge of +1, 0 and −1; in HSE06 at +3, +2, +1 and −1; in DD-RSH-CAM at +3, +2, +1, 0 and −1. A level counts here however deep it is, and needn't dope the crystal. In r²SCAN a state at a disputed charge isn't counted, so that difference may not be real. Further charges may be stable in each. Of the levels that can be compared, (+3/+2) differs most: HSE06 and DD-RSH-CAM put it 1% and 19% of the way up their gaps, and differ by 18% of the gap. Levels that aren't settled in r²SCAN are left out of this comparison, and may differ more. These results aren't independent: the hybrids start from r²SCAN's structures and spins, or from each other's, and try no other charge, and r²SCAN takes HSE06's band edges.", "formation_energy_from_the_elements_in_mid_gap": {"about": "The guest comes from its element at 0 K, and any atom that it replaces returns to its own, so no compound limits their chemical potentials. The Fermi level is in the middle of HSE06's gap, and each method has its own lowest charge there. The elements have r²SCAN's structures and magnetic orders in each method, but for weak moments and moves worth under 0.05 eV, and any change that r²SCAN found in a larger supercell is added in each. Unless it's noted otherwise, the r²SCAN and rev-vdW-DF2 values are VASP's, shifted by our DFT code's difference from it on single points in r²SCAN. The HSE06 value comes from the same code and supercells as its levels, with no dispersion forces. The rev-vdW-DF2 value comes from single points in VASP on r²SCAN's structures and spins, at each charge within 0.5 eV of the lowest in r²SCAN. HSE06's and rev-vdW-DF2's formation energies haven't been checked against measurements. HSE06's value rests on elemental Y, and a hybrid is poorly suited to a metal with partly filled d bands.", "r²SCAN": {"program": "VASP, shifted towards our DFT code", "charge": -1, "energy_eV": 4.03}, "HSE06": {"program": "our DFT code", "charge": -1, "energy_eV": 4.18, "by_charge_with_fermi_level_at_valence_band_top_eV": {"+3": 3.87, "+2": 3.94, "+1": 4.62, "−1": 7.01}}, "rev-vdW-DF2": {"program": "VASP, shifted towards our DFT code", "charge": -1, "energy_eV": 3.69}, "agreement": {"on_the_sign": "they agree", "spread_eV": 0.49, "spread_as_percent_of_the_mean_size": 12}}, "explaining_quantities": {"about": "These are for the first supercell, and the charges that came out stable, except those whose energy is only an estimate. Each functional relaxes from the last one's structure, and stops once it's predicted to gain under 8 meV more (16 in r²SCAN, after its first step), so distances may be a few hundredths of an Å off its own minimum, or still the last one's. One k-point can split bonds that should be equal, by as much as 6% for a soft centre in a narrow gap, and so a splitting of that size doesn't show a real distortion. A guest's move off its site may be false too. Orbitals are Kohn–Sham ones at the supercell's one k-point, which misses the band edges, and count from that functional's own valence-band top with no correction for the cell's charge, so they aren't transition levels. The nearest atoms needn't all be bonded.", "host_band_edges_on_r²SCAN's_structure_with_the_mean_potentials_aligned": {"r²SCAN": {"valence_band_top_eV": 0.0, "conduction_band_bottom_eV": 4.67}, "HSE06": {"valence_band_top_eV": -0.74, "conduction_band_bottom_eV": 4.92}}, "host_static_permittivity_in_r²SCAN_principal_values": [12.8, 12.8, 12.8], "r²SCAN": {"moments_and_shares": "within VASP's atomic spheres", "nearest_atoms_of_the_replaced_atom_Å": {"O": [2.25, 2.25, 2.27, 2.27, 2.33, 2.33]}, "by_charge": {"+1": {"nearest_atoms_Å": {"O": [2.11, 2.12, 2.15, 2.16, 2.19, 2.19]}, "guest_off_its_site_Å": 0.26, "largest_move_of_a_host_atom_Å": 0.81, "the_cell's_moment_μB": 0, "highest_filled_orbital": {"eV": 0.03, "percent_on_the_guest": 0}, "lowest_empty_orbital": {"eV": 3.59, "percent_on_the_guest": 0}}, "0": {"nearest_atoms_Å": {"O": [2.02, 2.15, 2.19, 2.21, 2.25, 2.8]}, "guest_off_its_site_Å": 0.21, "largest_move_of_a_host_atom_Å": 0.26, "percent_of_the_trapped_carrier_on_the_guest": 0}, "-1": {"no_atom_moved_in_this_functional": true, "nearest_atoms_Å": {"O": [2.17, 2.18, 2.26, 2.29, 2.33, 2.35]}, "guest_off_its_site_Å": 0.03, "largest_move_of_a_host_atom_Å": 0.06, "the_cell's_moment_μB": 0, "highest_filled_orbital": {"eV": 0.11, "percent_on_the_guest": 0}, "lowest_empty_orbital": {"eV": 5.05, "percent_on_the_guest": 0}}}}, "HSE06": {"moments_and_shares": "Hirshfeld's and Voronoi's, in our DFT code", "nearest_atoms_of_the_replaced_atom_Å": {"O": [2.25, 2.25, 2.27, 2.27, 2.33, 2.33]}, "by_charge": {"+3": {"nearest_atoms_Å": {"O": [2.02, 2.03, 2.03, 2.15, 2.21, 2.26]}, "guest_off_its_site_Å": 0.47, "largest_move_of_a_host_atom_Å": 0.99, "the_cell's_moment_μB": 2, "moment_on_the_guest_μB": 0.01, "highest_filled_orbital": {"eV": -0.05, "percent_on_the_guest": 0}, "lowest_empty_orbital": {"eV": 1.59, "percent_on_the_guest": 0}}, "+2": {"nearest_atoms_Å": {"O": [2.02, 2.02, 2.11, 2.12, 2.39, 2.39]}, "guest_off_its_site_Å": 0.51, "largest_move_of_a_host_atom_Å": 0.92, "the_cell's_moment_μB": 1, "moment_on_the_guest_μB": 0.01, "highest_filled_orbital": {"eV": -0.02, "percent_on_the_guest": 0}, "lowest_empty_orbital": {"eV": 2.05, "percent_on_the_guest": 2}}, "+1": {"nearest_atoms_Å": {"O": [2.12, 2.12, 2.15, 2.16, 2.19, 2.19]}, "guest_off_its_site_Å": 0.27, "largest_move_of_a_host_atom_Å": 0.81, "the_cell's_moment_μB": 0, "highest_filled_orbital": {"eV": 0.05, "percent_on_the_guest": 1}, "lowest_empty_orbital": {"eV": 5.15, "percent_on_the_guest": 0}}, "-1": {"no_atom_moved_in_this_functional": true, "nearest_atoms_Å": {"O": [2.17, 2.18, 2.26, 2.29, 2.33, 2.35]}, "guest_off_its_site_Å": 0.03, "largest_move_of_a_host_atom_Å": 0.06, "the_cell's_moment_μB": 0, "highest_filled_orbital": {"eV": 0.12, "percent_on_the_guest": 1}, "lowest_empty_orbital": {"eV": 6.06, "percent_on_the_guest": 1}}}}, "DD-RSH-CAM": {"moments_and_shares": "Hirshfeld's and Voronoi's, in our DFT code", "nearest_atoms_of_the_replaced_atom_Å": {"O": [2.25, 2.26, 2.27, 2.27, 2.32, 2.32]}, "by_charge": {"+3": {"nearest_atoms_Å": {"O": [2.01, 2.02, 2.02, 2.18, 2.23, 2.29]}, "guest_off_its_site_Å": 0.48, "largest_move_of_a_host_atom_Å": 1.01, "the_cell's_moment_μB": 2, "moment_on_the_guest_μB": 0.01, "highest_filled_orbital": {"eV": -0.05, "percent_on_the_guest": 0}, "lowest_empty_orbital": {"eV": 3.98, "percent_on_the_guest": 1}}, "+2": {"nearest_atoms_Å": {"O": [2.01, 2.01, 2.11, 2.12, 2.41, 2.41]}, "guest_off_its_site_Å": 0.53, "largest_move_of_a_host_atom_Å": 0.94, "the_cell's_moment_μB": 1, "moment_on_the_guest_μB": 0.01, "highest_filled_orbital": {"eV": -0.03, "percent_on_the_guest": 0}, "lowest_empty_orbital": {"eV": 4.45, "percent_on_the_guest": 2}}, "+1": {"nearest_atoms_Å": {"O": [2.11, 2.11, 2.14, 2.14, 2.21, 2.22]}, "guest_off_its_site_Å": 0.25, "largest_move_of_a_host_atom_Å": 0.85, "the_cell's_moment_μB": 0, "highest_filled_orbital": {"eV": 0.09, "percent_on_the_guest": 1}, "lowest_empty_orbital": {"eV": 7.07, "percent_on_the_guest": 0}}, "0": {"nearest_atoms_Å": {"O": [2.02, 2.18, 2.22, 2.24, 2.25, 2.86]}, "guest_off_its_site_Å": 0.23, "largest_move_of_a_host_atom_Å": 0.31, "the_cell's_moment_μB": 1, "moment_on_the_guest_μB": 0.0, "highest_filled_orbital": {"eV": 0.04, "percent_on_the_guest": 1}, "lowest_empty_orbital": {"eV": 4.33, "percent_on_the_guest": 2}}, "-1": {"nearest_atoms_Å": {"O": [2.18, 2.19, 2.27, 2.29, 2.32, 2.34]}, "guest_off_its_site_Å": 0.03, "largest_move_of_a_host_atom_Å": 0.07, "the_cell's_moment_μB": 0, "highest_filled_orbital": {"eV": 0.09, "percent_on_the_guest": 1}, "lowest_empty_orbital": {"eV": 7.5, "percent_on_the_guest": 1}}}}}, "structure": {"host": {"relaxed_in": "r²SCAN", "relaxed_by": "our DFT code", "cell": {"a": 10.609}, "sites": [["Y", "8a", 0, 0, 0], ["Y", "24d", 0.2826, 0, 0.25], ["O", "48e", 0.0983, 0.1408, 0.6299]], "starting_structure": "a measured one from the Crystallography Open Database"}, "defect_in_r²SCAN": {"supercell_vectors_Å": [[0.0, 0.0, -10.609], [0.0, 10.609, 0.0], [10.609, 0.0, 0.0]], "the_16_nearest_atoms_from_the_guest_by_charge_Å": {"+1": [["O", 0.92, -1.44, -1.24], ["O", 0.92, 1.45, 1.24], ["O", -2.01, 0.51, 0.57], ["O", -2.01, -0.5, -0.58], ["O", 0.55, -1.37, 1.61], ["O", 0.55, 1.38, -1.61], ["Y", 2.02, -0.02, 2.63], ["Y", 2.02, 0.02, -2.63], ["Y", 2.0, -2.63, 0.35], ["Y", 2.0, 2.63, -0.35], ["Y", -0.5, -2.34, -2.69], ["Y", -0.5, 2.34, 2.69], ["O", 3.42, -1.04, 1.15], ["O", 3.42, 1.04, -1.15], ["Y", -0.59, -2.98, 2.64], ["Y", -0.59, 2.98, -2.64]], "0": [["O", -1.48, 0.9, 1.03], ["O", -1.33, -1.15, -1.23], ["O", 0.9, -1.48, 1.35], ["O", 0.9, 1.15, -1.66], ["O", 1.36, 1.36, 1.17], ["O", 1.54, -1.81, -1.49], ["Y", -0.22, 2.16, 2.52], ["Y", 2.39, -0.13, 2.49], ["Y", 2.4, 2.47, -0.43], ["Y", 2.42, -0.06, -2.79], ["Y", -0.27, -2.44, -2.79], ["Y", 2.45, -2.81, 0.32], ["Y", -2.84, -0.13, 2.52], ["Y", -2.85, 2.51, 0.25], ["Y", -2.81, -0.1, -2.72], ["Y", -0.22, 2.83, -2.73]], "-1": [["O", -1.55, -1.01, -1.13], ["O", -1.55, 1.02, 1.13], ["O", 0.82, -1.37, 1.6], ["O", 0.83, 1.4, -1.61], ["O", 1.3, -1.47, -1.27], ["O", 1.3, 1.5, 1.27], ["Y", -0.3, -2.26, -2.61], ["Y", 2.3, 0.0, 2.61], ["Y", -0.3, 2.28, 2.6], ["Y", 2.3, 0.02, -2.61], ["Y", 2.3, -2.6, 0.34], ["Y", 2.3, 2.63, -0.34], ["Y", -2.93, 0.0, 2.62], ["Y", -2.93, 0.02, -2.62], ["Y", -2.94, -2.61, -0.35], ["Y", -2.94, 2.63, 0.34]]}}}, "notes": {"on all the methods": ["Charges from +3 to −1 were calculated, in a supercell of 80 atoms whose images lie 10.6 Å apart. There, at one mean-value k-point, away from Γ, VASP relaxed 79 defect structures with PBEsol, and then, with r²SCAN, the best at each charge that the defect held. A relaxation stops, often at its first step in the second functional, once it is predicted to gain under 4 meV more in the first or 8 meV in the second (16 after its first step), and that gain is counted. One that runs out of steps may have up to 50 meV left. The size correction (after Kumagai and Oba) uses a static permittivity of 12.8. Of the structures in PBEsol, 32 began from random distortions on the reported site, at charges of +2, +1, 0 and −1, and twelve of these came to no usable end. Where PBEsol left other forms near the best there, the lowest few were relaxed in r²SCAN too. That stage found no clearly lower state that is counted. Each of two sites of Y had its own search through the charges. The numbers here are for the site Y2, on which the defect costs least in r²SCAN, to within 0.05 eV, at a charge of 0.", "The levels on the other site are only for information, and are from r²SCAN's energies in the first supercell, counted from HSE06's valence-band top. On Y1 it costs 0.09 eV less in mid-gap, and has (+1/0) unsettled at 0.53 eV; (0/−1) at 1.14 eV.", "This Mg has no valence electron left to give once the defect's charge is −1, so at +1 the further holes are on the host's atoms.", "Only the nearest neighbours are listed, so longer bonds may be left out.", "An element's sites are numbered in the order in which the structure lists them.", "Every value leaves out spin–orbit coupling, which in r²SCAN hardly changes the host's gap.", "The host was relaxed with its symmetry kept. On a coarser k-mesh that both codes took, VASP's gap with the supercell's PAW files differs from our DFT code's in HSE06 by −0.007 eV (−0.1%), and in DD-RSH-CAM by −0.018 eV (−0.3%).", "DD-RSH-CAM's share of exact exchange comes from the electronic permittivity in r²SCAN, and wasn't made self-consistent. Fitted to the screening in the random-phase approximation on r²SCAN's bands, its inverse range is 1.37 Å⁻¹.", "The search can still miss a lower structure. In 91 settled defects of a random sample, twelve further random starting structures at each charge that they held lowered the least energy at some Fermi level by over 0.1 eV in 11, in r²SCAN's first supercell. The median of those falls was 0.4 eV (17% of the gap), and the largest 1.9 eV. Counting unstable charges too, 27 of 424 states fell by over 0.1 eV. This record's values include no such further random structures.", "To scale any error here, 0.1 eV is 1.8% of this crystal's gap in HSE06. The tests and other runs of ours that the methods' notes cite mostly used earlier builds of the programs."], "on r²SCAN": ["Aligned by the mean electrostatic potential, HSE06's valence-band top lies 0.74 eV below r²SCAN's, and its conduction-band bottom 0.24 eV above r²SCAN's, whose gap is 4.67 eV with the supercell's settings. Unless it is said below, a deep level stays put while those edges move, so its depth changes by that edge's shift.", "With r²SCAN, VASP also relaxed the states that are stable or nearly so in a larger supercell, of 160 atoms whose images lie 15.0 Å apart, and corrected them likewise. That changed their energies by +0.02 eV at +1, −0.02 eV at 0 with the hole trapped and +0.02 eV at −1. The results include those changes, while the structures and the relaxation that follows a capture are the first cell's. Any other charge takes the change of the nearest one that was repeated without a trapped carrier. Counting from the valence-band top, the first cell alone gave (+1/0) unsettled at 0.86 eV; (0/−1) at 1.31 eV.", "The level (+1/0) isn't settled, since if the localised hole comes out too deep, it comes out too near the valence band. The crossing (+1/−1) doesn't depend on that, and lies 1.08 eV above the valence-band top. At the level (0/−1) the hole is localised on a single O (one with 1 Mg and 3 Y neighbours). Its energy is taken from the orbital that it empties, in the distorted cell with that orbital filled, since r²SCAN would spread it out, and moves with the valence-band top from r²SCAN to HSE06.", "At a charge of −1, it has 6 O at 2.17 to 2.35 Å, where Y had 6 O at 2.25 to 2.33 Å. At a charge of +1, it has 6 O at 2.11 to 2.19 Å, where Y had 6 O at 2.25 to 2.33 Å, and lies 0.3 Å off the site, and 2 O atoms have moved 0.8 Å off their sites, and two O have formed a bond of 1.53 Å. At a charge of 0 the defect has the localised hole. 70% of its orbital is on one O, with 6% on another O nearby. The first O's 3 bonds to Y, of 2.21 to 2.24 Å, lengthen by between 0.05 and 0.11 Å, and its bond to Mg, of 2.33 Å, lengthens by 0.47 Å. The O moves 0.31 Å relative to those neighbours.", "At a charge of 0 the defect can capture an electron from the conduction-band bottom, which frees 4.32 eV. The atoms then move, by 2.7 amu^½ Å in mass-weighted distance, and give 1.11 eV to phonons, so the emission peaks at 3.21 eV. Of that relaxation, 0.33 eV is the correction for the cell's size, mostly for the ions' polarisation beyond it. The motion and its forces are only those within the cell. By the forces that set off that motion, the phonons' mean energy is 49 meV, and so the Huang–Rhys factor is 23. That makes the band 0.55 eV wide at half its height in the cold, and 0.64 eV at 300 K. The two states' parabolas cross 2.3 eV up, which is the classical barrier to capture without light. Any error in HSE06's gap passes into these energies. Stiff modes rule the phonons' mean energy, so the Huang–Rhys factor is a lower bound. The electron is taken from its band's edge, though by this method it first traps itself in this crystal, by perhaps 0.41 eV, which would lower the zero-phonon line by as much. In our tests of an earlier version of this method in GaN, emission peaks were 0.15 to 0.9 eV too low, or 4 to 26% of its gap.", "These further numbers aren't settled. A state at a charge of +2 isn't counted, since this method can't put a further, loosely held hole on the same footing as the trapped first one. If it is counted, then by r²SCAN's own states, at +3, +2, +1, 0 and −1, without the trapped one, (+2/+1) lies 0.51 eV above the valence-band top.", "By this method a hole also traps itself in the perfect crystal, by 0.51 eV, so no more than the rest of its depth binds it to the defect.", "These numbers aren't settled, and are only for information. Counted from the valence-band top, the runs put the level (+1/0) at 0.82 eV.", "O₂ is taken as no richer than at 1000 K and 1 bar, and all else is at 0 K. With the Fermi level less than 1.99 eV below the conduction-band bottom its energy is below zero, so it would form until it had pushed the Fermi level back.", "The charge 0 is stable by only 0.26 eV, which is within this method's error, so it may not be stable at all. HSE06 often makes so wide a gap too narrow, by a few tenths of an eV or, in the widest, by over 2 eV, so levels may lie further from one edge or both than is given, and one just inside the true gap may be missed. The edges' error also passes into the formation energies of charged states, and of those with a shallow or localised carrier.", "The chemical potentials rest on energies at 0 K in r²SCAN, by our DFT code, of the elements, the host and any competing phases, each relaxed within its symmetry and searched for lower magnetic states in small cells. Those phases were picked from lists of known and predicted crystals by earlier calculations and learned potentials' estimates, so one may have been missed. Unmeasured cells that seem to be only the host with a little of the guest weren't counted.", "Between the charges +1 and −1 this Mg's Bader charge changes by only 0.01 e, so the carriers that make that difference probably lie mostly on the host's atoms."], "on HSE06": ["Our DFT code then relaxed the perfect cell and seven of the defect's structures in HSE06, on the same lattice. The perfect cell's atoms hardly moved. The valence-band top and the gap of 5.65 eV are HSE06's by our DFT code for the crystal's own cell, whose atoms were relaxed likewise, but on a k-mesh and with its symmetry kept. That hardly changed the gap.", "At each structure's end our DFT code searched for a lower electronic state, with the net spin free. The atoms were held in that search, so it can miss a state that is lower only once they have moved. At a charge of +3 the state that counts is that search's, with two unpaired electrons, and lies 1.29 eV below the state with no net spin from which the search began, which is part of its gain on relaxing.", "At a charge of +3 the defect was also relaxed from the structure and spin that it has in DD-RSH-CAM, which gave no clearly lower state that it holds tightly.", "With r²SCAN, VASP also relaxed the states that are stable or nearly so in a larger supercell, of 160 atoms whose images lie 15.0 Å apart, and corrected them likewise. That changed their energies by +0.02 eV at +1, −0.02 eV at 0 and +0.02 eV at −1. HSE06 wasn't run in that cell, and its energies at those charges are given the same changes. Any other charge takes the change of the nearest one that was repeated without a trapped carrier. Where its own hole is spread and not trapped, that state takes the change of the one without it.", "As the Fermi level rises through the gap, the defect's charge goes from +3 to +2, then +1, then −1. (+3/+2) lies 0.06 eV above the valence-band top and 5.59 eV below the conduction-band bottom. (+2/+1) lies 0.68 eV above the valence-band top and 4.97 eV below the conduction-band bottom. (+1/−1) lies 1.19 eV above the valence-band top and 4.46 eV below the conduction-band bottom. It takes more than one electron at once (negative U), and there the charge 0 lies 0.22 eV higher.", "Counting from the valence-band top, the study from r²SCAN's energies, in the same gap, has (+1/0) unsettled at 0.82 eV; (0/−1) at 1.34 eV. That study's energy at a charge of 0 isn't plain r²SCAN's, whose self-interaction tends to spread a carrier. The trapped hole's energy is taken from its orbital, as calculated in the same structure without that carrier.", "At a charge of −1, it has 6 O at 2.17 to 2.35 Å, where Y had 6 O at 2.25 to 2.33 Å. At a charge of +1, it has 6 O at 2.12 to 2.19 Å, where Y had 6 O at 2.25 to 2.33 Å, and lies 0.3 Å off the site, and 2 O atoms have moved 0.8 Å off their sites, and two O have formed a bond of 1.52 Å. At a charge of +2, with one unpaired electron and 90% of the atoms' spin on two O, it has 6 O at 2.02 to 2.39 Å, where Y had 6 O at 2.25 to 2.33 Å, and lies 0.5 Å off the site, and 2 O atoms have moved 0.9 Å off their sites, and two O have formed a bond of 1.32 Å. At a charge of +3, with two unpaired electrons and 84% of the atoms' spin on three O, it has 6 O at 2.02 to 2.26 Å, where Y had 6 O at 2.25 to 2.33 Å, and lies 0.5 Å off the site, and 2 O atoms have moved 0.8 to 1.0 Å off their sites, and two O have formed a bond of 1.31 Å.", "The defect's own relaxation in HSE06 gained 1.55 eV at +3, 0.41 eV at +2, 0.03 eV at +1, 0.01 eV at 0 and 0.00 eV at −1. With self-interaction taken out, the study in r²SCAN traps a hole 1.34 eV from the valence-band top, at a charge of 0. Methods can differ by half an eV or more on such a carrier, even on one structure.", "The following capture's numbers are only for information, and aren't settled, since one of its two states isn't counted as stable. At a charge of 0 the defect can capture an electron from the conduction-band bottom, which frees 4.68 eV. The atoms then move, by 3.0 amu^½ Å in mass-weighted distance, and give 1.33 eV to phonons, so the emission peaks at 3.36 eV. Of that relaxation, 0.32 eV is the correction for the cell's size, mostly for the ions' polarisation beyond it. The motion and its forces are only those within the cell. By the forces that set off that motion, the phonons' mean energy is 48 meV, and so the Huang–Rhys factor is 27. That makes the band 0.60 eV wide at half its height in the cold, and 0.70 eV at 300 K. The two states' parabolas cross 2.1 eV up, which is the classical barrier to capture without light. Any error in HSE06's gap passes into these energies. This capture is at the level (0/−1), 0.97 eV above the valence-band top and 4.68 eV below the conduction-band bottom. That isn't among the levels above, since the state at a charge of 0 misses being stable by 0.22 eV where it comes nearest. In that state, with one unpaired electron and 77% of the atoms' spin on one O, it has 5 O at 2.02 to 2.25 Å, where Y had 6 O at 2.25 to 2.33 Å (of which 1 O is now 2.82 Å away).", "That near the valence-band top, and at so high a charge, (+3/+2) may not lie in the gap at all, given the error of the correction for the cell's size.", "HSE06 often makes so wide a gap too narrow, by a few tenths of an eV or, in the widest, by over 2 eV, so levels may lie further from one edge or both than is given, and one just inside the true gap may be missed.", "The search didn't go past a charge of +3, at which two O are bonded to each other. Such a state can often take a further hole, so a higher charge may be stable.", "The search can miss holes that are trapped on separate anions, and the hybrid was given a further start for them only where its notes say so, on one choice of atoms. So a state with several holes may lie lower than any here, by some tenths of an eV or more, which would move or add levels on the valence band's side."], "on DD-RSH-CAM": ["Our DFT code then relaxed the perfect cell and seven of the defect's structures in DD-RSH-CAM, on the same lattice. The perfect cell's atoms moved by up to 0.01 Å, which gained 0.03 eV, and the defect's structures were given the same moves beforehand. The valence-band top and the gap of 7.08 eV are DD-RSH-CAM's by our DFT code for the crystal's own cell, whose atoms were relaxed likewise, but on a k-mesh and with its symmetry kept. That hardly changed the gap. DD-RSH-CAM's share of exact exchange falls from 100% at short range to 27% at long range, which is the inverse of the crystal's electronic permittivity, and is half way between at 0.3 Å.", "At each structure's end our DFT code searched for a lower electronic state, with the net spin free. The atoms were held in that search, so it can miss a state that is lower only once they have moved. For the states that count it found none more than 0.03 eV lower.", "At a charge of +3 the defect was also relaxed from the structure and spin that it has in HSE06, which gave the state that counts, whose gain on relaxing is from there.", "With r²SCAN, VASP also relaxed the states that are stable or nearly so in a larger supercell, of 160 atoms whose images lie 15.0 Å apart, and corrected them likewise. That changed their energies by +0.02 eV at +1, −0.02 eV at 0 and +0.02 eV at −1. DD-RSH-CAM wasn't run in that cell, and its energies at those charges are given the same changes. Any other charge takes the change of the nearest one that was repeated without a trapped carrier. Where its own hole is spread and not trapped, that state takes the change of the one without it.", "As the Fermi level rises through the gap, the defect's charge goes from +3 to +2, then +1, then 0, then −1. (+3/+2) lies 1.38 eV above the valence-band top and 5.70 eV below the conduction-band bottom. (+2/+1) lies 1.91 eV above the valence-band top and 5.17 eV below the conduction-band bottom. (+1/0) lies 2.27 eV above the valence-band top and 4.81 eV below the conduction-band bottom. (0/−1) lies 2.29 eV above the valence-band top and 4.79 eV below the conduction-band bottom.", "Counting from the valence-band top, the study from r²SCAN's energies, in HSE06's gap of 5.7 eV, has (+1/0) unsettled at 0.82 eV; (0/−1) at 1.34 eV. That puts (0/−1) 4.32 eV below HSE06's conduction-band bottom. That study's energy at a charge of 0 isn't plain r²SCAN's, whose self-interaction tends to spread a carrier. The trapped hole's energy is taken from its orbital, as calculated in the same structure without that carrier.", "At a charge of −1, it has 6 O at 2.18 to 2.34 Å, where Y had 6 O at 2.25 to 2.32 Å. At a charge of 0, with one unpaired electron and 86% of the atoms' spin on one O, it has 5 O at 2.02 to 2.25 Å, where Y had 6 O at 2.25 to 2.32 Å (of which 1 O is now 2.86 Å away). At a charge of +1, it has 6 O at 2.11 to 2.22 Å, where Y had 6 O at 2.25 to 2.32 Å, and 2 O atoms have moved 0.8 Å off their sites, and two O have formed a bond of 1.47 Å. At a charge of +2, with one unpaired electron and 94% of the atoms' spin on two O, it has 6 O at 2.01 to 2.41 Å, where Y had 6 O at 2.25 to 2.32 Å, and lies 0.5 Å off the site, and 2 O atoms have moved 0.9 Å off their sites, and two O have formed a bond of 1.30 Å. At a charge of +3, with two unpaired electrons and 91% of the atoms' spin on three O, it has 6 O at 2.01 to 2.29 Å, where Y had 6 O at 2.25 to 2.32 Å, and lies 0.5 Å off the site, and 2 O atoms have moved 0.9 to 1.0 Å off their sites, and two O have formed a bond of 1.30 Å.", "The defect's own relaxation in DD-RSH-CAM gained 0.06 eV at +3, 0.76 eV at +2, 0.10 eV at +1, 0.05 eV at 0 and 0.00 eV at −1. With self-interaction taken out, the study in r²SCAN traps a hole 1.34 eV from the valence-band top, at a charge of 0. Methods can differ by half an eV or more on such a carrier, even on one structure.", "At a charge of 0 the defect can capture an electron from the conduction-band bottom, which frees 4.79 eV. The atoms then move, by 3.3 amu^½ Å in mass-weighted distance, and give 1.48 eV to phonons, so the emission peaks at 3.31 eV. Of that relaxation, 0.34 eV is the correction for the cell's size, mostly for the ions' polarisation beyond it. The motion and its forces are only those within the cell. By the forces that set off that motion, the phonons' mean energy is 49 meV, and so the Huang–Rhys factor is 30. That makes the band 0.63 eV wide at half its height in the cold, and 0.74 eV at 300 K. The two states' parabolas cross 1.9 eV up, which is the classical barrier to capture without light. Any error in DD-RSH-CAM's gap passes into these energies. Stiff modes rule the phonons' mean energy, so the Huang–Rhys factor is a lower bound. This hybrid's light, as it's calculated here, wasn't checked against measurement.", "The charge 0 is stable by only 0.01 eV, which is within this method's error, so it may not be stable at all. In our tests on oxides of Zn, Cd or main-group metals, DD-RSH-CAM's gap was usually wider than the measured one, in nine of them by 0.7 eV on average. So this gap may be too wide, and levels may lie nearer one edge or both than is given.", "The search didn't go past a charge of +3, at which two O are bonded to each other. Such a state can often take a further hole, so a higher charge may be stable.", "The search can miss holes that are trapped on separate anions, and the hybrid was given a further start for them only where its notes say so, on one choice of atoms. So a state with several holes may lie lower than any here, by some tenths of an eV or more, which would move or add levels on the valence band's side."]}, "run_times": ["HSE06 single point, with a search for lower states, in our DFT code, 2 runs (80 atoms): 388 to 577 s each on 8 vCPUs (AMD EPYC, Intel Xeon).", "HSE06 relaxation, with a search for lower states, in our DFT code, 8 runs (80 atoms): 232 to 11,081 s each on 8 vCPUs (AMD EPYC, Intel Xeon).", "HSE06 band edges of the host in our DFT code (40 atoms): 54 s on 16 vCPUs (AMD EPYC).", "HSE06 relaxation of the host's own cell in our DFT code (40 atoms): 318 s on 8 vCPUs (Intel Xeon).", "HSE06 band edges of the host in our DFT code (40 atoms): 151 s on 8 vCPUs (Intel Xeon).", "DD-RSH-CAM single point, with a search for lower states, in our DFT code, 2 runs (80 atoms): 528 to 695 s each on 8 vCPUs (AMD EPYC, Intel Xeon).", "DD-RSH-CAM relaxation, with a search for lower states, in our DFT code, 8 runs (80 atoms): 414 to 15,764 s each on 8 vCPUs (AMD EPYC, Intel Xeon).", "DD-RSH-CAM band edges of the host in our DFT code (40 atoms): 93 s on 16 vCPUs (AMD EPYC).", "DD-RSH-CAM relaxation of the host's own cell in our DFT code (40 atoms): 278 s on 8 vCPUs (AMD EPYC).", "DD-RSH-CAM band edges of the host in our DFT code (40 atoms): 675 s on 8 vCPUs (Intel Xeon).", "HSE06 single point of a reference in our DFT code, 2 runs (2 atoms): 24 to 32 s each on 8 vCPUs (AMD EPYC).", "r²SCAN single point, with a search for lower states, in our DFT code, 4 runs (80 atoms): 51 to 194 s each on 8 vCPUs (AMD EPYC, Intel Xeon).", "r²SCAN single point of a reference in our DFT code, 2 runs (2 atoms): 4 to 11 s each on 8 vCPUs (AMD EPYC, Intel Xeon)."]}